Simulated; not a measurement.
{"formula": "MnFe2Sb2(PO4)6", "space_group": "R-3", "property": "infrared spectrum", "method": {"name": "r²SCAN+U (U = 1.7 eV on Mn and 2.5 eV on Fe), from the harmonic vibrations at Γ and the Born charges, with those charges from Berry phases, and with the electronic permittivity in HSE06", "program": "dft", "known_error": "In our tests of r²SCAN on 200 measured infrared and Raman lines of 41 crystals, half of the frequencies were within 1.6% and nine in ten within 7%, soft ones worst, but no intensity was compared with a measurement; none of those tests was on a magnet."}, "notes": ["In our tests HSE06's electronic permittivity was 5% below the measured one in MnO, and 7 to 25% below PBEsol+U's in four oxides.", "By symmetry, the optical modes are 17Ag + 17Eg, seen in Raman spectra alone; and 17Au + 17Eu, seen in infrared spectra alone.", "Only a few kinds of bond are examined in naming a mode's motion, so it may also stretch others.", "The lines are at their harmonic, transverse frequencies. Stability away from Γ wasn't calculated. Intensities are areas, averaged over directions and for a mole of the formula as it's written. A relative one has the largest as 100, and is null where symmetry forbids the line. Brackets give the direction of the field that is absorbed. Only the main shares of the kinetic energy are given.", "The values leave out spin–orbit coupling.", "The remaining notes are on the crystal's structure and ground state.", "In our tests on oxides, the gap in r²SCAN with a U missed measured ones by 0.5 eV on average, and was about as often too wide as too narrow.", "r²SCAN+U can choose the wrong magnetic order, or give one to a crystal that really has none."], "structure": {"cell": {"a": 8.367, "c": 21.799}, "sites": [["Mn", "3a", 0, 0, 0], ["Fe", "6c", 0, 0, 0.1461], ["Sb", "6c", 0, 0, 0.3545], ["P", "18f", 0.0067, 0.2943, 0.7492], ["O", "18f", 0.0016, 0.2002, 0.8084], ["O", "18f", 0.026, 0.191, 0.0804], ["O", "18f", 0.0744, 0.2206, 0.6953], ["O", "18f", 0.0799, 0.2194, 0.405]], "relaxed_in": "r²SCAN+U (U = 1.7 eV on Mn and 2.5 eV on Fe)", "starting_structure": "a calculated one from the Materials Project"}, "values": {"infrared_active_lines": 34, "strongest_line_cm-1": 1003, "its_intensity_km_per_mol": 10338, "total_intensity_km_per_mol": 32315, "highest_polar_longitudinal_frequency_cm-1": 1292, "lines": [{"frequency_cm-1": 52, "symmetry": "Eg", "relative_intensity": null, "raman_active": true, "kinetic_energy": "O 91%", "motion": "turns PO₄ groups"}, {"frequency_cm-1": 98, "symmetry": "Eu (⊥ c)", "relative_intensity": 1, "raman_active": false, "kinetic_energy": "Mn 87%"}, {"frequency_cm-1": 102, "symmetry": "Ag", "relative_intensity": null, "raman_active": true, "kinetic_energy": "O 60%, Sb 38%", "motion": "turns PO₄ groups"}, {"frequency_cm-1": 111, "symmetry": "Eu (⊥ c)", "relative_intensity": 0, "raman_active": false, "kinetic_energy": "O 81%", "motion": "turns PO₄ groups"}, {"frequency_cm-1": 126, "symmetry": "Au (∥ c)", "relative_intensity": 0, "raman_active": false, "kinetic_energy": "O 42%, Mn 30%"}, {"frequency_cm-1": 132, "symmetry": "Eg", "relative_intensity": null, "raman_active": true, "kinetic_energy": "O 46%, P 20%, Sb 20%", "motion": "shifts PO₄ groups"}, {"frequency_cm-1": 147, "symmetry": "Eg", "relative_intensity": null, "raman_active": true, "kinetic_energy": "O 67%, Sb 16%"}, {"frequency_cm-1": 160, "symmetry": "Eu (⊥ c)", "relative_intensity": 0, "raman_active": false, "kinetic_energy": "O 45%, Fe 21%, P 18%"}, {"frequency_cm-1": 168, "symmetry": "Ag", "relative_intensity": null, "raman_active": true, "kinetic_energy": "O 59%, Sb 19%, P 18%"}, {"frequency_cm-1": 172, "symmetry": "Au (∥ c)", "relative_intensity": 4, "raman_active": false, "kinetic_energy": "O 50%, Mn 34%"}, {"frequency_cm-1": 186, "symmetry": "Au (∥ c)", "relative_intensity": 0, "raman_active": false, "kinetic_energy": "O 69%, P 16%"}, {"frequency_cm-1": 188, "symmetry": "Eg", "relative_intensity": null, "raman_active": true, "kinetic_energy": "O 41%, Fe 27%, Sb 19%"}, {"frequency_cm-1": 189, "symmetry": "Ag", "relative_intensity": null, "raman_active": true, "kinetic_energy": "O 51%, Fe 28%, P 21%"}, {"frequency_cm-1": 224, "symmetry": "Eu (⊥ c)", "relative_intensity": 11, "raman_active": false, "kinetic_energy": "O 82%", "motion": "turns PO₄ groups"}, {"frequency_cm-1": 225, "symmetry": "Ag", "relative_intensity": null, "raman_active": true, "kinetic_energy": "O 67%, Fe 25%", "motion": "turns PO₄ groups"}, {"frequency_cm-1": 230, "symmetry": "Eg", "relative_intensity": null, "raman_active": true, "kinetic_energy": "O 73%, P 17%"}, {"frequency_cm-1": 233, "symmetry": "Au (∥ c)", "relative_intensity": 5, "raman_active": false, "kinetic_energy": "O 71%", "motion": "turns PO₄ groups"}, {"frequency_cm-1": 242, "symmetry": "Au (∥ c)", "relative_intensity": 0, "raman_active": false, "kinetic_energy": "O 89%", "motion": "turns PO₄ groups"}, {"frequency_cm-1": 244, "symmetry": "Ag", "relative_intensity": null, "raman_active": true, "kinetic_energy": "O 57%, Fe 23%"}, {"frequency_cm-1": 248, "symmetry": "Eu (⊥ c)", "relative_intensity": 4, "raman_active": false, "kinetic_energy": "O 67%", "motion": "shifts PO₄ groups"}, {"frequency_cm-1": 269, "symmetry": "Ag", "relative_intensity": null, "raman_active": true, "kinetic_energy": "O 82%, P 16%"}, {"frequency_cm-1": 271, "symmetry": "Eu (⊥ c)", "relative_intensity": 3, "raman_active": false, "kinetic_energy": "O 77%", "motion": "turns PO₄ groups"}, {"frequency_cm-1": 288, "symmetry": "Au (∥ c)", "relative_intensity": 0, "raman_active": false, "kinetic_energy": "O 63%"}, {"frequency_cm-1": 291, "symmetry": "Eg", "relative_intensity": null, "raman_active": true, "kinetic_energy": "O 81%", "motion": "turns PO₄ groups"}, {"frequency_cm-1": 308, "symmetry": "Eu (⊥ c)", "relative_intensity": 2, "raman_active": false, "kinetic_energy": "O 75%"}, {"frequency_cm-1": 318, "symmetry": "Au (∥ c)", "relative_intensity": 0, "raman_active": false, "kinetic_energy": "O 56%, Sb 16%, P 15%"}, {"frequency_cm-1": 328, "symmetry": "Eg", "relative_intensity": null, "raman_active": true, "kinetic_energy": "O 64%, Fe 17%"}, {"frequency_cm-1": 346, "symmetry": "Ag", "relative_intensity": null, "raman_active": true, "kinetic_energy": "O 70%, Sb 15%"}, {"frequency_cm-1": 349, "symmetry": "Eu (⊥ c)", "relative_intensity": 14, "raman_active": false, "kinetic_energy": "O 82%", "motion": "bends PO₄ groups"}, {"frequency_cm-1": 354, "symmetry": "Au (∥ c)", "relative_intensity": 15, "raman_active": false, "kinetic_energy": "O 71%, Fe 19%"}, {"frequency_cm-1": 355, "symmetry": "Eg", "relative_intensity": null, "raman_active": true, "kinetic_energy": "O 74%"}, {"frequency_cm-1": 363, "symmetry": "Eu (⊥ c)", "relative_intensity": 11, "raman_active": false, "kinetic_energy": "O 76%"}, {"frequency_cm-1": 367, "symmetry": "Ag", "relative_intensity": null, "raman_active": true, "kinetic_energy": "O 80%, P 19%", "motion": "shifts PO₄ groups"}, {"frequency_cm-1": 402, "symmetry": "Au (∥ c)", "relative_intensity": 0, "raman_active": false, "kinetic_energy": "O 78%", "motion": "bends PO₄ groups"}, {"frequency_cm-1": 408, "symmetry": "Eg", "relative_intensity": null, "raman_active": true, "kinetic_energy": "O 94%", "motion": "bends PO₄ groups"}, {"frequency_cm-1": 408, "symmetry": "Ag", "relative_intensity": null, "raman_active": true, "kinetic_energy": "O 95%", "motion": "bends PO₄ groups"}, {"frequency_cm-1": 451, "symmetry": "Eu (⊥ c)", "relative_intensity": 2, "raman_active": false, "kinetic_energy": "O 96%", "motion": "bends PO₄ groups"}, {"frequency_cm-1": 451, "symmetry": "Ag", "relative_intensity": null, "raman_active": true, "kinetic_energy": "O 99%", "motion": "bends PO₄ groups"}, {"frequency_cm-1": 467, "symmetry": "Eg", "relative_intensity": null, "raman_active": true, "kinetic_energy": "O 90%", "motion": "bends PO₄ groups"}, {"frequency_cm-1": 472, "symmetry": "Au (∥ c)", "relative_intensity": 0, "raman_active": false, "kinetic_energy": "O 96%", "motion": "bends PO₄ groups"}, {"frequency_cm-1": 533, "symmetry": "Eg", "relative_intensity": null, "raman_active": true, "kinetic_energy": "O 69%, P 30%", "motion": "bends PO₄ groups"}, {"frequency_cm-1": 536, "symmetry": "Eu (⊥ c)", "relative_intensity": 4, "raman_active": false, "kinetic_energy": "O 67%, P 32%", "motion": "bends PO₄ groups"}, {"frequency_cm-1": 558, "symmetry": "Ag", "relative_intensity": null, "raman_active": true, "kinetic_energy": "O 66%, P 33%", "motion": "bends PO₄ groups"}, {"frequency_cm-1": 562, "symmetry": "Au (∥ c)", "relative_intensity": 2, "raman_active": false, "kinetic_energy": "O 62%, P 38%", "motion": "bends PO₄ groups"}, {"frequency_cm-1": 563, "symmetry": "Eu (⊥ c)", "relative_intensity": 2, "raman_active": false, "kinetic_energy": "O 57%, P 38%", "motion": "bends PO₄ groups"}, {"frequency_cm-1": 569, "symmetry": "Au (∥ c)", "relative_intensity": 0, "raman_active": false, "kinetic_energy": "O 58%, P 34%", "motion": "bends PO₄ groups"}, {"frequency_cm-1": 578, "symmetry": "Ag", "relative_intensity": null, "raman_active": true, "kinetic_energy": "O 59%, P 33%", "motion": "bends PO₄ groups"}, {"frequency_cm-1": 589, "symmetry": "Eg", "relative_intensity": null, "raman_active": true, "kinetic_energy": "O 61%, P 30%", "motion": "bends PO₄ groups"}, {"frequency_cm-1": 615, "symmetry": "Au (∥ c)", "relative_intensity": 5, "raman_active": false, "kinetic_energy": "O 61%, P 39%", "motion": "bends PO₄ groups"}, {"frequency_cm-1": 637, "symmetry": "Eg", "relative_intensity": null, "raman_active": true, "kinetic_energy": "O 59%, P 38%", "motion": "bends PO₄ groups"}, {"frequency_cm-1": 661, "symmetry": "Eu (⊥ c)", "relative_intensity": 4, "raman_active": false, "kinetic_energy": "O 60%, P 33%", "motion": "bends PO₄ groups"}, {"frequency_cm-1": 668, "symmetry": "Ag", "relative_intensity": null, "raman_active": true, "kinetic_energy": "O 62%, P 30%", "motion": "bends PO₄ groups"}, {"frequency_cm-1": 951, "symmetry": "Eg", "relative_intensity": null, "raman_active": true, "kinetic_energy": "O 70%, P 30%", "motion": "stretches P–O antisymmetrically"}, {"frequency_cm-1": 971, "symmetry": "Eu (⊥ c)", "relative_intensity": 2, "raman_active": false, "kinetic_energy": "O 69%, P 31%", "motion": "stretches P–O antisymmetrically"}, {"frequency_cm-1": 993, "symmetry": "Ag", "relative_intensity": null, "raman_active": true, "kinetic_energy": "O 70%, P 30%", "motion": "stretches P–O antisymmetrically"}, {"frequency_cm-1": 1003, "symmetry": "Eu (⊥ c)", "relative_intensity": 100, "raman_active": false, "kinetic_energy": "O 73%, P 27%", "motion": "stretches P–O antisymmetrically"}, {"frequency_cm-1": 1007, "symmetry": "Au (∥ c)", "relative_intensity": 41, "raman_active": false, "kinetic_energy": "O 75%, P 24%", "motion": "stretches P–O antisymmetrically"}, {"frequency_cm-1": 1008, "symmetry": "Eg", "relative_intensity": null, "raman_active": true, "kinetic_energy": "O 67%, P 33%", "motion": "stretches P–O antisymmetrically"}, {"frequency_cm-1": 1030, "symmetry": "Eu (⊥ c)", "relative_intensity": 17, "raman_active": false, "kinetic_energy": "O 84%, P 16%", "motion": "stretches P–O"}, {"frequency_cm-1": 1035, "symmetry": "Eg", "relative_intensity": null, "raman_active": true, "kinetic_energy": "O 89%", "motion": "stretches P–O"}, {"frequency_cm-1": 1051, "symmetry": "Ag", "relative_intensity": null, "raman_active": true, "kinetic_energy": "O 97%", "motion": "stretches P–O symmetrically"}, {"frequency_cm-1": 1055, "symmetry": "Au (∥ c)", "relative_intensity": 6, "raman_active": false, "kinetic_energy": "O 86%", "motion": "stretches P–O"}, {"frequency_cm-1": 1126, "symmetry": "Ag", "relative_intensity": null, "raman_active": true, "kinetic_energy": "O 63%, P 37%", "motion": "stretches P–O antisymmetrically"}, {"frequency_cm-1": 1128, "symmetry": "Eu (⊥ c)", "relative_intensity": 35, "raman_active": false, "kinetic_energy": "O 66%, P 34%", "motion": "stretches P–O antisymmetrically"}, {"frequency_cm-1": 1131, "symmetry": "Eg", "relative_intensity": null, "raman_active": true, "kinetic_energy": "O 65%, P 35%", "motion": "stretches P–O antisymmetrically"}, {"frequency_cm-1": 1147, "symmetry": "Au (∥ c)", "relative_intensity": 0, "raman_active": false, "kinetic_energy": "O 70%, P 30%", "motion": "stretches P–O antisymmetrically"}, {"frequency_cm-1": 1204, "symmetry": "Ag", "relative_intensity": null, "raman_active": true, "kinetic_energy": "O 64%, P 36%", "motion": "stretches P–O antisymmetrically"}, {"frequency_cm-1": 1242, "symmetry": "Au (∥ c)", "relative_intensity": 20, "raman_active": false, "kinetic_energy": "O 63%, P 36%", "motion": "stretches P–O antisymmetrically"}]}, "ground_state": {"method": "r²SCAN+U", "program": "dft", "energy_above_hull_meV_per_atom": 0, "magnetic_order": "ferrimagnetic"}, "notes_on_the_results": {"notes": ["The Born charges, as means over directions and each element's atoms, are 2.60 for Mn, 3.98 for Fe, 5.06 for Sb, 4.00 for P and −1.86 for O. A line's dipole needn't follow from the mean Born charges, since their principal values run from −3.46 to −0.97 for O."]}, "run_times": {"this_property": ["r²SCAN+U finite-difference Γ-point phonons with their ground state (35 atoms, 50 k-points, spin-polarised): 18 min on 16 vCPUs (Intel Xeon).", "r²SCAN+U single point with Berry-phase polarisation, 36 runs (35 atoms, 4×4×4 k-mesh, spin-polarised): 23 s to 2.0 min each on 16 vCPUs, summing to 42 min.", "HSE06 single point (35 atoms, 16 k-points, spin-polarised): 1.9 min on 16 vCPUs (Intel Xeon).", "HSE06 DFPT permittivity and Born charges with their ground state (35 atoms, 16 k-points, further k-points of its own for the field's response, spin-polarised): 8.1 min on 32 vCPUs (Intel Xeon).", "Together these used 21 vCPU-hours."]}}